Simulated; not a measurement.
{"formula": "Sn3Sb2As", "space_group": "I4/mmm", "property": "Mössbauer parameters", "of": {"nucleus": "121Sb"}, "method": {"name": "r²SCAN+rVV10", "program": "dft", "known_error": "In our tests its isomer shifts missed 16 measured ones by 0.5 mm/s on average, and its quadrupole couplings missed 83 measured ones of various elements, three of them Sb's, by 10% in the median."}, "notes": ["The parameters are for atoms at rest. Velocities are for the γ ray of 37.13 keV. The coupling is eQVzz, for the ground level's tabulated quadrupole moment Q of −543 mb (Stone, IAEA, INDC(NDS)-0833, 2021).", "The isomer shift is against InSb, from the density at the nucleus by a straight line that is fitted to the measured shifts of 16 sites. In our tests that line put InSb itself at +0.47 mm/s, and not at zero. How well it ranks similar crystals hasn't been tested.", "Spin–orbit coupling is left out, which can move the gradients at and beside Sn and Sb. In our tests it moved some heavy elements' by next to nothing, and Bi's in Bi₂Se₃ by over half."], "caution": "Some of these results are doubtful; see the notes after them.", "structure": {"cell": {"a": 4.239, "c": 17.926}, "sites": [["Sn", "2a", 0, 0, 0], ["Sn", "4e", 0, 0, 0.3422], ["Sb", "4e", 0, 0, 0.168], ["As", "2b", 0, 0, 0.5]], "relaxed_in": "r²SCAN+rVV10", "starting_structure": "a calculated one from the Alexandria database"}, "values": {"sites": {"Sb": {"isomer_shift_mm_per_s": -1.29, "quadrupole_coupling_mm_per_s": 0.3, "Vzz_1e21_V_per_m2": -0.69, "asymmetry": 0, "Vzz_axis": "along c (towards a neighbouring Sn)"}}}, "ground_state": {"method": "r²SCAN+rVV10", "program": "dft", "energy_above_hull_meV_per_atom": 29, "magnetic_order": "none"}, "notes_on_the_results": {"notes": ["At Sb, a coarser mesh of k-points changes the quadrupole coupling by 0.02 mm/s.", "By Löwdin's projections, Sb's valence shell holds 1.65 s and 3.35 p electrons, of which the p orbital along the axis of Vzz holds 1.13 electrons, and the two across it 1.11 each on average. These counts move charge from anions to cations, so they compare only between sites with like neighbours, and to about 0.03 electron. In our tests an imbalance of under 0.2 electron followed the gradient poorly. In a few test crystals an s electron was worth about −19 mm/s of shift, and a p electron +1."]}, "run_times": {"this_property": ["r²SCAN+rVV10 single point with electric field gradients (6 atoms, 2,352 k-points): 9 s on 16 vCPUs (AMD EPYC).", "r²SCAN+rVV10 single point with electric field gradients (6 atoms, 1,125 k-points): 20 s on 4 vCPUs (AMD EPYC).", "r²SCAN+rVV10 single point (6 atoms, 576 k-points): 18 s on 4 vCPUs (AMD EPYC).", "Together these used 4.9 vCPU-minutes."]}}